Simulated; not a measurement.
{"formula": "Bi14O20(SO4)", "space_group": "Cm", "property": "Bader charges", "method": {"name": "r²SCAN, with Bader's analysis of the density", "program": "our DFT code", "known_error": "In our tests on over 100 crystals, our DFT code's and VASP's mean charges of an element differed by 0.01 e in the median, and by about 0.3 e at most, in perchlorates, where our DFT code's match a calculation with all the electrons."}, "notes": ["Sites are numbered by element in the order of the structure's list, and are given only where an element's atoms differ by 0.05 e or more.", "A Bader charge is not an oxidation state: in a salt it's usually smaller, and in an alloy it also counts how the atoms share the space.", "Our own script averages the atoms' charges, and gives any maximum of the density on a bond between two like atoms of a non-metal or metalloid to those atoms.", "The values leave out spin–orbit coupling.", "The remaining notes are on the crystal's structure and ground state.", "With spin–orbit coupling a gap in r²SCAN is usually too narrow, so it needn't be nearer the real one than the gap without."], "caution": "The crystal's structure or ground state is in some doubt; see the notes after the results.", "values": {"mean_charges_e": {"Bi": 1.93, "S": 4.03, "O": -1.29}, "charges_of_unlike_sites_e": {"Bi1": 1.9, "Bi2": 1.95, "Bi3": 1.96, "Bi4": 1.89, "Bi5": 1.99, "Bi6": 1.91, "Bi7": 1.9, "Bi8": 1.92, "Bi9": 1.91, "O1": -1.45, "O2": -1.44, "O3": -1.27, "O4": -1.27, "O5": -1.46, "O6": -1.26, "O7": -1.25, "O8": -1.26, "O9": -1.26, "O10": -1.26, "O11": -1.25, "O12": -1.26, "O13": -1.26}, "mean_basin_volumes_Å3": {"Bi": 20.5, "S": 3.6, "O": 15.2}}, "structure": {"cell": {"a": 12.327, "b": 17.25, "c": 8.71, "beta": 134.94}, "sites": [["Bi", "2a", 0, 0, 0], ["Bi", "2a", 0.1094, 0, 0.682], ["Bi", "2a", 0.3404, 0, 0.5667], ["Bi", "2a", 0.7677, 0, 0.106], ["Bi", "4b", 0.0534, 0.1566, 0.3427], ["Bi", "4b", 0.1584, 0.3317, 0.7384], ["Bi", "4b", 0.2538, 0.169, 0.14], ["Bi", "4b", 0.3504, 0.3288, 0.5257], ["Bi", "4b", 0.4469, 0.1702, 0.9328], ["S", "2a", 0.5144, 0, 0.3302], ["O", "2a", 0.3479, 0, 0.1238], ["O", "2a", 0.5294, 0, 0.5165], ["O", "4b", 0.0499, 0.3778, 0.8315], ["O", "4b", 0.0508, 0.1225, 0.8353], ["O", "4b", 0.088, 0.4295, 0.3417], ["O", "4b", 0.1309, 0.2449, 0.1596], ["O", "4b", 0.176, 0.0773, 0.2791], ["O", "4b", 0.2311, 0.0787, 0.6422], ["O", "4b", 0.304, 0.2434, 0.6623], ["O", "4b", 0.2991, 0.2556, 0.0043], ["O", "4b", 0.3718, 0.423, 0.0338], ["O", "4b", 0.427, 0.4219, 0.3909], ["O", "4b", 0.4803, 0.256, 0.5119]], "relaxed_in": "r²SCAN", "starting_structure": "a calculated one from the Materials Project"}, "ground_state": {"method": "r²SCAN", "program": "our DFT code", "energy_above_hull_meV_per_atom": 0, "magnetic_order": "none"}, "notes_on_the_results": {"notes": ["The remaining notes are on the crystal's structure and ground state.", "The ground state's band edges weren't searched for again with spin–orbit coupling, so its gap with that may be too wide.", "Without spin–orbit coupling, a wide gap in r²SCAN of an oxide of Bi is typically within about 10% of the measured edge of absorption."]}, "run_times": {"this_property": ["Our DFT code, r²SCAN single point with Bader charges (39 atoms, 72 k-points): 48 s on 16 vCPUs (AMD EPYC)."]}}